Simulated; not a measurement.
{"formula": "AuTeI", "space_group": "P2_1/c", "property": "an insulator's gap by GW with its levels iterated, and r²SCAN's screening held", "method": {"name": "evGW₀, starting from the crystal as relaxed in r²SCAN+rVV10", "program": "VASP 6.6.1; our DFT code", "as_run": ["evGW₀, by VASP on top of our DFT code's G₀W₀, on the structure that r²SCAN+rVV10 relaxed in our DFT code, without spin–orbit coupling or phonons. The levels in G are iterated, while the orbitals and the screening stay r²SCAN's."], "by_quantity": ["band gap, least direct gap: evGW₀"], "in_general": "The quasiparticle levels are put back into the Green's function until they reproduce themselves, while the orbitals and the screening stay r²SCAN's. That suits s and p semiconductors, and fails where r²SCAN's bands are poor. Spin–orbit coupling and phonons are left out. On nine simple solids it missed measured gaps, with phonons' effect removed, by 0.1 eV on average and 0.4 at worst. Our DFT code calculates the first step and VASP the further cycles. Our own scripts extrapolate the first step in plane waves and k-points, add the cycles' change, and interpolate onto denser bands."}, "notes": ["evGW₀, by VASP on top of our DFT code's G₀W₀, on the structure that r²SCAN+rVV10 relaxed in our DFT code, without spin–orbit coupling or phonons. The levels in G are iterated, while the orbitals and the screening stay r²SCAN's."], "structure": {"cell": {"a": 7.282, "b": 7.672, "c": 7.309, "beta": 105.5}, "sites": [["Au", "4e", 0.0312, 0.1372, 0.2663], ["Te", "4e", 0.1764, 0.634, 0.9862], ["I", "4e", 0.3214, 0.0899, 0.1063]], "relaxed_in": "r²SCAN+rVV10", "starting_structure": "a measured one from the Crystallography Open Database"}, "values": {"band_gap_by_evGW₀_in_eV": 1.62, "least_direct_gap_by_evGW₀_in_eV": 1.67}, "notes_on_the_results": {"notes": ["Band gap by evGW₀: 1.62 eV, indirect, from a point near k = (0.17, 0, 0.17) to a point near k = (0, 0.4, 0). The least direct gap is 1.67 eV, at a point near k = (0.03, 0.39, 0.08). Other k-points, in another valley or along a flat band, lie so near an edge in energy that whether the gap is direct is too close to tell. Taken at face value, the valence band is 0.03 eV lower at the zone-boundary point k = (0.5, 0, 0) than at a point near k = (0.17, 0, 0.17), and the conduction band is 0.02 eV higher at a point near k = (0.5, 0.04, −0.33) than at a point near k = (0, 0.4, 0). Here k is in the reciprocal axes of the conventional cell.", "Between the two edge states r²SCAN gives a gap of 1.08 eV, one step of GW from it gives 1.53 and evGW₀ gives 1.62.", "One step keeps only the share Z of the correction, 0.74 at the top and 0.75 at the bottom, and iterating the levels restores part of the rest.", "Convergence: the first step is our DFT code's, extrapolated in its k-mesh and basis, with a remainder that is fitted to higher cutoffs in small cells. What the cycles add to it is VASP's, on 4 k-points with the screening cut off at 100 eV. The numerical error is about ±0.09 eV, its largest part from the first step's extrapolations."], "on_the_method": {"caveats": ["The numerical error is about ±0.09 eV, its largest part from the first step's extrapolations."], "uncertainty_of_the_calculation": {"band gap": "0.09 eV"}}}, "run_times": {"this_calculation": ["Our DFT code, G₀W₀@r²SCAN quasiparticle energies with their ground state, 3 runs (12 atoms): from 25 s (2×2×2 k-mesh, 997 bands, 100 eV screening cutoff) to 3.3 min (2 k-points, 3,850 bands, 260 eV screening cutoff) on 16 vCPUs (Intel Xeon), summing to 4.3 min.", "Our DFT code, G₀W₀@r²SCAN quasiparticle energies with their ground state, 3 runs (12 atoms, 2 k-points): from 20 s (997 bands, 100 eV screening cutoff) to 86 s (1,998 bands, 165 eV screening cutoff) on 4 vCPUs (AMD EPYC), summing to 2.5 min.", "Our DFT code, r²SCAN+rVV10 single point with band energies, 2 runs (12 atoms, 30 k-points): 19 s (bands at 1 k-point) and 41 s (bands at 2 k-points) on 4 vCPUs (Intel Xeon).", "Our DFT code, r²SCAN single point (12 atoms, 30 k-points): 7 s on 4 vCPUs (AMD EPYC).", "Our DFT code, r²SCAN single point (12 atoms, 5×5×5 k-mesh): 15 s on 16 vCPUs (Intel Xeon).", "Our DFT code, r²SCAN single point with band energies, 3 runs (12 atoms, 30 k-points): from 13 s (bands at 74 k-points) to 17 s (bands at 79 k-points) on 16 vCPUs, summing to 46 s.", "Our DFT code, r²SCAN single point with band energies (12 atoms, 30 k-points, bands at 4 k-points): 37 s on 4 vCPUs (Intel Xeon).", "Our DFT code, r²SCAN+SOC single point with band energies (12 atoms, 30 k-points, with a search for the band edges over many further k-points): 22 s on 16 vCPUs (Intel Xeon)."]}}